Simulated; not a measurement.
{"formula": "La2OSeF2", "space_group": "R-3m", "property": "band gap under pressure", "method": {"name": "r²SCAN, from cells of slightly less and more volume with the shape and atoms relaxed, at 0 K", "program": "dft", "known_error": "In our tests of r²SCAN on nine mostly stiff crystals without moments, the gap's dE/d ln V was on average 1.0 eV from the measured one and its dE/dP 7 meV per GPa, though a soft crystal's error per GPa can be many times that."}, "notes": ["The remaining notes are on the crystal's structure and ground state.", "The gap in r²SCAN is typically 20 to 30% too narrow, by our tests."], "caution": "The crystal's structure or ground state is in some doubt; see the notes after the results.", "values": {"gap_slope_with_pressure_meV_per_GPa": 27.7, "gap_slope_with_log_volume_eV": -2.7, "least_direct_gap_slope_with_log_volume_eV": -3.6, "hydrostatic_bulk_modulus_GPa": 97.3}, "structure": {"cell": {"a": 4.154, "c": 44.643}, "sites": [["La", "6c", 0, 0, 0.1332], ["La", "6c", 0, 0, 0.2934], ["O", "6c", 0, 0, 0.1862], ["Se", "6c", 0, 0, 0.4207], ["F", "6c", 0, 0, 0.0358], ["F", "6c", 0, 0, 0.348]], "relaxed_in": "r²SCAN", "starting_structure": "a calculated one from the Open Quantum Materials Database"}, "ground_state": {"method": "r²SCAN", "program": "dft", "energy_above_hull_meV_per_atom": 16, "band_gap_eV": 3.07, "magnetic_order": "none"}, "notes_on_the_results": {"notes": ["With 2% less and more volume (steps of 0.02 in ln V), and the shape and atoms relaxed, the pressure changes by +2.03 and −1.86 GPa, which is a bulk modulus of 97.3 GPa. Each 1% of volume changes a by 0.31% and c by 0.39%.", "The r²SCAN gap changes by +52 meV when squeezed and by −56 meV when stretched, so dE/d ln V is −2.70 eV and dE/dP is 27.7 meV per GPa.", "The least direct gap changes by +70 meV when squeezed and by −74 meV when stretched, so its dE/d ln V is −3.60 eV and its dE/dP is 37.0 meV per GPa.", "The remaining notes are on the crystal's structure and ground state.", "The crystal lies 16 meV per atom above another structure of this formula, one from OQMD in space group P6_3/m."]}, "run_times": {"this_property": ["r²SCAN relaxation in a fixed cell, 5 runs (12 atoms, 196 k-points): from 7 s (3 steps) to 12 s (4 steps) on 16 vCPUs (AMD EPYC), summing to 48 s.", "r²SCAN single point with band energies, 3 runs (12 atoms, 49 k-points, bands at 27 k-points): 9 to 10 s each on 4 vCPUs (AMD EPYC), summing to 29 s.", "Together these used 15 vCPU-minutes."]}}